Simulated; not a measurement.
{"formula": "LaYAu2", "space_group": "P4/mmm", "property": "orbital make-up of the electronic states", "method": {"name": "r²SCAN, with Löwdin's projections of the states", "program": "our DFT code", "known_error": "In our tests on 61 crystals, our DFT code and VASP agreed within 0.05 eV on a centre and 1 point on a share nine times in ten, but another choice of orbitals often changes a share by 10 to 60% of itself, and typically moves a centre by 0.1 eV, or by 0.3 for an early metal's d and 0.7 for a metal's p."}, "notes": ["Our DFT code projects the states on free atoms' orbitals, made orthogonal by Löwdin's method, and our own script averages over energy, so counts and shares are approximate.", "A shell's centre is the mean energy of the middle 80% of its filled states, over all its element's atoms, and its marks are the means around their 10% and 90% points. Its count includes its share of the bonds, so a formally empty shell has one too.", "Energies are from the Fermi level, and states are counted down to −12 eV, or −17 for La 5d and Y 4d. A shell may have gaps between its marks, so its centre is a mean and needn't be a level. Weight in a distant band can pull a mark far out, and the centre too.", "Densities of states are of both spins, and are converged to about 5%, except beside narrow peaks and in dips. Those at the Fermi level are averaged over about 0.1 eV, so beside a steep edge they take in its tail.", "The rest of the states lies in shells that aren't named, such as most elements' outer s, or in no orbital, as between the atoms. Most metals' empty p shells aren't projected on, so their neighbours' counts and shares take in part of that weight.", "The d shells of La and Y are wide enough to take in part of the neighbours' states, so their weight in the filled states and at the Fermi level can be too high.", "The f shell of La is empty in the free atom, so its count is mixed in from other states, and its weight in the filled states and at the Fermi level depends much on the projection.", "These states are calculated without spin–orbit coupling, which would split Au 5d."], "caution": "The crystal's structure or ground state is in some doubt; see the notes after the results.", "values": {"filled_shells": {"La 5d": {"electrons_per_atom": 2.2, "centre_eV": -2.17, "lower_mark_eV": -5.4, "upper_mark_eV": -0.2}, "La 4f": {"electrons_per_atom": 0.2, "centre_eV": -1.77, "lower_mark_eV": -5.1, "upper_mark_eV": -0.1}, "Y 4d": {"electrons_per_atom": 2.1, "centre_eV": -2.7, "lower_mark_eV": -5.6, "upper_mark_eV": -0.3}, "Au 5d": {"electrons_per_atom": 9.6, "centre_eV": -4.92, "lower_mark_eV": -5.5, "upper_mark_eV": -4.1}}, "states_at_the_fermi_level_per_eV_per_atom": 0.65, "mean_states_per_eV_per_atom_in_ranges_from_the_fermi_level": {"−1.5 to 0 eV": 0.6, "−0.3 to 0 eV": 0.73, "0 to 0.3 eV": 0.67, "0 to 1.5 eV": 1.04}, "shares_at_the_fermi_level_percent": {"La 5d": 42, "Y 4d": 25, "Au 5d": 6, "La 4f": 4, "the rest": 23}, "states_at_the_fermi_level_per_eV_per_atom_of_its_element": {"La 5d": 1.07, "La 4f": 0.11, "Y 4d": 0.65, "Au 5d": 0.075}}, "structure": {"cell": {"a": 3.639, "c": 7.487}, "sites": [["La", "1a", 0, 0, 0], ["Y", "1b", 0, 0, 0.5], ["Au", "2h", 0.5, 0.5, 0.2784]], "relaxed_in": "r²SCAN", "starting_structure": "a calculated one from the Alexandria database"}, "ground_state": {"method": "r²SCAN", "program": "our DFT code", "energy_above_hull_meV_per_atom": 52, "magnetic_order": "none"}, "notes_on_the_results": {"notes": ["Within 1.5 eV of the Fermi level the density of states, per eV and atom and averaged over about 0.1 eV, is highest (1.88) at the upper end of that range. Within 1.5 eV of the Fermi level it is lowest (0.27) at the lower end of that range.", "The remaining notes are on the crystal's structure and ground state.", "Another structure of this formula, one from OQMD in space group Amm2, lies 32 meV per atom below the crystal."]}, "run_times": {"this_property": ["Our DFT code, r²SCAN single point with density of states (4 atoms, 500 k-points, 2,916-point k-mesh for the density of states): 19 s on 4 vCPUs (AMD EPYC)."]}}